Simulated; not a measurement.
{"formula": "La12ScMg3", "space_group": "P4/mmm", "property": "orbital make-up of the electronic states", "method": {"name": "r²SCAN, with Löwdin's projections of the states", "program": "our DFT code", "known_error": "In our tests on 61 crystals, our DFT code and VASP agreed within 0.05 eV on a centre and 1 point on a share nine times in ten, but another choice of orbitals often changes a share by 10 to 60% of itself, and typically moves a centre by 0.1 eV, or by 0.3 for an early metal's d and 0.7 for a metal's p."}, "notes": ["Our DFT code projects the states on free atoms' orbitals, made orthogonal by Löwdin's method, and our own script averages over energy, so counts and shares are approximate.", "The remaining notes are on the crystal's structure and ground state.", "r²SCAN can give a metal moments that are too large, or that the real one lacks, and can choose the wrong order."], "caution": "Some of these results are doubtful; see the notes after them.", "structure": {"cell": {"a": 5.161, "c": 20.647}, "sites": [["La", "1a", 0, 0, 0], ["La", "1b", 0, 0, 0.5], ["La", "2g", 0, 0, 0.2521], ["La", "4i", 0, 0.5, 0.125], ["La", "4i", 0, 0.5, 0.3757], ["Sc", "1c", 0.5, 0.5, 0], ["Mg", "1d", 0.5, 0.5, 0.5], ["Mg", "2h", 0.5, 0.5, 0.2515]], "relaxed_in": "r²SCAN", "starting_structure": "a calculated one from the Alexandria database"}, "values": {"filled_shells": null, "shares_at_the_fermi_level_percent": null}, "ground_state": {"method": "r²SCAN", "program": "our DFT code", "energy_above_hull_meV_per_atom": 39, "magnetic_order": "antiferromagnetic"}, "notes_on_the_results": {"notes": ["A run for this analysis departs from the ground state's: a moment differs by 0.26 μB. So one of the two isn't converged, or they are in different states. For that reason its figures, which follow, don't count as the crystal's values. Filled states per atom, of the shells that this analysis covers, with their centre, and in brackets their mean energies around the 10% and the 90% mark: La 5d, 2.5 electrons at −0.84 eV (−2.16 to −0.18); La 4f, 0.1 electrons at −0.55 eV (−1.55 to −0.09); Sc 3d, 1.5 electrons at −0.64 eV (−1.24 to −0.13). Energies are from the Fermi level, and states are counted down to −12 eV, or −17 for La 5d and Sc 3d. A shell may have gaps between its marks, and a little weight in a distant band can pull either one far out. The d shells of La and Sc are wide enough to take in part of their neighbours' states, so their counts can be too high. The f shell of La is empty in the free atom, so what is counted in it is mixed in from other states, and depends much on the projection.", "A run for this analysis departs from the ground state's: a moment differs by 0.26 μB. So one of the two isn't converged, or they are in different states. For that reason its figures, which follow, don't count as the crystal's values. States at the Fermi level, per eV and per atom of each element: La 5d 1.059, La 4f 0.092 and Sc 3d 0.900. So the states there are 76% La 5d, 7% La 4f, 5% Sc 3d and 12% in other orbitals. The d shells of La and Sc are wide enough to take in part of their neighbours' states, so their shares can be too high. The f shell of La is empty in the free atom, so its share depends much on the projection. All the states, of both spins, per eV and atom: 1.041 at the Fermi level. Below it they average 1.360 over 0.3 eV and 1.369 over 1.5 eV, and above it 1.395 and 1.634. Within 1.5 eV of the Fermi level, and averaged over about 0.1 eV, that density is highest (2.20) at +1.30 eV. It is lowest (0.72) at the lower end of that range."]}, "run_times": {"this_property": ["Our DFT code, r²SCAN single point with density of states, 2 runs (32 atoms, 5×5×5 k-mesh, 9×9×9 k-mesh for the density of states, spin-polarised): 10 min each on 16 vCPUs (AMD EPYC).", "Our DFT code, r²SCAN single point with density of states, 2 runs (32 atoms, 8×8×8 k-mesh, 9×9×9 k-mesh for the density of states, spin-polarised): 13 to 15 min each on 32 vCPUs (AMD EPYC).", "Together these used 20 vCPU-hours."]}}